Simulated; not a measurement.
{"formula": "CoO", "space_group": "R-3m", "property": "a calculation that gave no result", "of": "the bulk modulus, at the volume where the RPA's energy is least", "method": {"name": "the RPA on the bulk modulus, starting from the crystal as relaxed in r²SCAN+U (U = 2.3 eV on Co)", "program": "Our DFT code; VASP 6.6.1", "in_general": "Exact exchange plus correlation in the random-phase approximation (RPA), on r²SCAN's orbitals, at five volumes, without vibrations. The ground state's own method gives the curve's shape. Against measurements listed by Goldzak et al. (2022) and Levämäki et al. (2014), it missed on average by 2% for seven simple insulators, 4% for ten nonmagnetic transition metals and 7% for five soft metals. r²SCAN missed by 3, 8 and 6%. VASP gives the exchange and correlation energies, or our DFT code for a soft metal, and in a check the other repeats them. Our own scripts choose the cells, combine and extrapolate the runs, and fit the curve."}, "notes": ["Its times may leave out other runs that it had begun."], "structure": {"cell": {"a": 3.025, "c": 7.321}, "sites": [["Co", "3a", 0, 0, 0], ["O", "3b", 0, 0, 0.5]], "relaxed_in": "r²SCAN+U (U = 2.3 eV on Co)", "starting_structure": "a measured one from the Crystallography Open Database"}, "notes_on_the_results": {"notes": ["The calculation failed at 4 of its 5 volumes, as at 9.67 Å³ per atom. Started afresh, as the RPA's runs are, r²SCAN didn't reach the state that it was relaxed in. It gave up to 2.6 μB on an atom, and no gap."]}, "run_times": {"this_calculation": ["Our DFT code, r²SCAN+U relaxation in a fixed cell, 7 runs (4 atoms, 864 k-points, spin-polarised, 1 step): 15 to 25 s each on 4 vCPUs (Intel Xeon), summing to 2.3 min."]}}